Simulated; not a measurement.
{"formula": "K3CeP2", "space_group": "Ibam", "property": "electric field gradients and quadrupole couplings", "method": {"name": "r²SCAN+rVV10", "program": "dft", "known_error": "In our tests on 74 crystals, none a known magnet or with a U, 83 quadrupole couplings lay typically 10% from the measured ones, but small ones can be far off, and in four salts with nearly degenerate d orbitals Fe's Mössbauer splittings were mostly 1.6 to 3 times too large."}, "notes": ["The gradients are for atoms at rest. Vzz is the tensor's principal value of largest size. A coupling is the size of eQVzz/h, for the isotope's tabulated quadrupole moment Q (Stone, IAEA, INDC(NDS)-0833, 2021). A site's number counts its element's sites in the structure's order.", "Spin–orbit coupling is left out, which can move the gradients at and beside Ce. In our tests it moved some heavy elements' by next to nothing, and Bi's in Bi₂Se₃ by over half.", "The gradients are those of the magnetic state, whose order, uneven filling of the orbitals or slight distortion can give a site a gradient or an asymmetry that the structure's symmetry forbids. Where it makes a site's atoms differ, the largest is given. An NQR line leaves out the hyperfine field of that order, which would split it.", "The remaining notes are on the crystal's structure and ground state.", "r²SCAN leaves the 4f electron of trivalent Ce at the Fermi level, which can make an insulator a metal. A partly filled 4f shell has several states in r²SCAN, and a calculation can end in one that is up to 0.1 eV per atom above the lowest.", "In our tests on intermetallic compounds and pnictides of trivalent Ce, HSE06 narrowed the gap in over a third, and widened it in most others. So the gap in r²SCAN+rVV10 can be too wide as well as too narrow.", "r²SCAN+rVV10 can choose the wrong magnetic order, or give one to a crystal that really has none."], "structure": {"cell": {"a": 7.757, "b": 15.077, "c": 7.392}, "sites": [["K", "4a", 0, 0, 0.25], ["K", "8j", 0.2112, 0.3053, 0], ["Ce", "4b", 0.5, 0, 0.25], ["P", "8j", 0.1995, 0.5996, 0]], "relaxed_in": "r²SCAN+rVV10", "starting_structure": "a calculated one from the Open Quantum Materials Database"}, "values": {"sites": {"K1": {"Vzz_1e21_V_per_m2": -2.19, "asymmetry": 0.1, "Vzz_axis": "along a", "isotope": "39K", "quadrupole_coupling_size_MHz": 3.2, "highest_NQR_line_MHz": 1.6}, "K2": {"Vzz_1e21_V_per_m2": -2.48, "asymmetry": 0.32, "Vzz_axis": "at 19° to its shortest bond (to P)", "isotope": "39K", "quadrupole_coupling_size_MHz": 3.62, "highest_NQR_line_MHz": 1.84}, "Ce": {"Vzz_1e21_V_per_m2": null}, "P": {"Vzz_1e21_V_per_m2": 2.94, "asymmetry": 0.18}}}, "ground_state": {"method": "r²SCAN+rVV10", "program": "dft", "energy_above_hull_meV_per_atom": 94, "magnetic_order": "antiferromagnetic"}, "notes_on_the_results": {"notes": ["In 10²¹ V/m², Vzz comes out as −11.8 (asymmetry 0.07) at Ce. That isn't given as a value, since the f shell may be partly filled, and this calculation can't be relied on for which of its orbitals are filled."]}, "run_times": {"this_property": ["r²SCAN+rVV10 single point with electric field gradients (12 atoms, 96 k-points, spin-polarised): 87 s on 16 vCPUs (Intel Xeon)."]}}